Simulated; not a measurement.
{"formula": "Ag4CuF6", "space_group": "P4/mnc", "property": "magnetic ordering temperature, exchange couplings and magnons", "method": {"name": "r²SCAN+U (U = 3 eV on Cu) fit to collinear orders' energies, with a classical Monte Carlo", "program": "The DFT code and UppASD 6.0.2", "known_error": "Our tests had too few crystals with such spins to give its error."}, "notes": ["These values belong to the calculated collinear order, which may well not be the real one, and another order would have others.", "The couplings are from the energies of collinear orders, with the relaxed crystal held. 12 runs were made, in cells of up to 44 atoms. The k-meshes have 16 to 36 points.", "The Curie–Weiss temperature is much rougher than an ordering temperature, and can have the wrong sign where couplings compete.", "With the same couplings, quantum spins S would have mean-field and Curie–Weiss temperatures (S + 1)/S times as large as these classical ones.", "With a U the couplings and magnons may still be too strong. Classical spins order too low, which can hide that in the temperature.", "The remaining notes are on the crystal's structure and ground state.", "In our tests on five chlorides and bromides, the gap in r²SCAN with a U was up to 1.5 eV too narrow. We have tested no fluoride, whose gap may be several eV too narrow.", "r²SCAN+U can choose the wrong magnetic order, or give one to a crystal that really has none.", "Where Cu is beyond divalent, the gap and the moments can be false: r²SCAN with a U gave both to LaCuO₃, whose films are paramagnetic metals (Wang et al., arXiv:2504.07369, 2025)."], "caution": "Some of these results are doubtful; see the notes after them.", "values": {"curie_temperature_K": null}, "structure": {"cell": {"a": 6.659, "c": 6.789}, "sites": [["Ag", "8g", 0.1484, 0.6484, 0.25], ["Cu", "2a", 0, 0, 0], ["F", "4e", 0, 0, 0.2749], ["F", "8h", 0.1113, 0.2986, 0]], "relaxed_in": "r²SCAN+U (U = 3 eV on Cu)", "starting_structure": "a calculated one from the Alexandria database"}, "ground_state": {"method": "r²SCAN+U", "program": "dft", "energy_above_hull_meV_per_atom": 50, "magnetic_order": "ferromagnetic", "kind_of_order_is_decided_in_this_method": false}, "notes_on_the_results": {"notes": ["Without a U, this fit gave KCuF₃ five times its measured temperature, so with spins on Cu none of the figures below is given as a value.", "They are fitted to E = −Σ J e·e over pairs of unit vectors, so a positive J favours parallel spins. There are 3 couplings, out to 6.8 Å, which take in those of longer bonds. The fit misses the energies by 0.00 meV per spin, where those energies span 0.45 meV per spin. The spins are Cu 1.0 μB, by the orders' net moments. One of the orders lies 0.44 meV per spin below the calculated order.", "The chief couplings in meV, each with the first atom's number of such neighbours: Cu–Cu −0.01 (8 at 5.80 Å), −0.04 (4 at 6.66 Å), −0.13 (2 at 6.79 Å).", "All of one atom's couplings add up to: Cu −0.48 meV.", "Cooled in UppASD, the model ends in a spiral or canted state, 0.45 meV per spin below this order. In that state the Cu–Cu pairs at 6.66 Å that are parallel in this order have a mean cosine of −1.00, and the Cu–Cu pairs at 6.79 Å that are parallel in this order have a mean cosine of −1.00.", "In a classical Monte Carlo (UppASD) the cooled state orders at 1.0 K, against 1.6 K in mean field. That state isn't the collinear order that was calculated. The Curie–Weiss temperature is −1.9 K for these classical spins.", "The remaining notes are on the crystal's structure and ground state.", "The magnetic order is undecided, since the lowest states are too close to rank with confidence.", "The gap depends on the order: in r²SCAN+U and on the same k-points, another state, with opposed spins and no net moment, has a gap that is 0.06 eV wider."]}, "run_times": {"this_property": ["r²SCAN+U single point, 7 runs (spin-polarised): from 19 s (22 atoms, 36 k-points) to 58 s (44 atoms, 16 k-points) on 4 vCPUs (AMD EPYC), summing to 4.8 min.", "r²SCAN+U single point, 5 runs (44 atoms, spin-polarised): from 17 s (16 k-points) to 26 s (18 k-points) on 16 vCPUs (AMD EPYC), summing to 1.8 min.", "UppASD, classical Heisenberg Monte Carlo temperature scan with the model's ground state (2 spins and 14 couplings per cell, supercells of some thousands of spins): 19 s on 16 vCPUs (Intel Xeon).", "Together these used 53 vCPU-minutes."]}}